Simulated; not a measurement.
{"formula": "AgInSeS", "space_group": "Cc", "property": "Seebeck coefficient against doping and temperature", "of": {"carriers": "electrons"}, "method": {"name": "Boltzmann equation at a constant relaxation time, on r²SCAN's bands with spin–orbit coupling and without rVV10", "program": "The DFT code and BoltzTraP2 26.3.1", "known_error": "In our tests on 18 doped crystals with gaps under 1 eV in r²SCAN, it missed 76 measured coefficients by 24 μV/K in the median, and nine in ten by under 100."}, "notes": ["BoltzTraP2 interpolated the bands from 356 k-points that symmetry leaves distinct, and misses further points near the edges by about 1 meV.", "Each mass is that of one parabolic band with as many electrons and the same conductivity or Seebeck coefficient. Those are of the electrons alone, and count the undoped crystal's own among them.", "The values without an axis are for grains of all orientations side by side. In so low a symmetry the axes are the conductivity's principal ones, which are found anew at each doping and temperature.", "While one sign of carrier conducts, the coefficient depends on how the relaxation time changes with energy, and not on its length. The second set of values has scattering in proportion to the density of states, which in doped crystals missed measurements by more, nearly always falling short, and sometimes had the wrong sign.", "The highest power factor is sought among the dopings of 10¹⁷ to 10²¹ per cm³ that give the coefficient the carriers' own sign, and leave the Fermi level within 0.5 eV of the gap.", "Doping only moves the Fermi level in the static crystal's bands, which is crude at 10²¹ per cm³. Phonon drag and polarons are left out, and whether the crystal can be so doped or so heated isn't calculated.", "The remaining notes are on the crystal's structure and ground state.", "r²SCAN+rVV10 puts Cu's and Ag's filled d levels too high, so such a compound's gap is typically 0.6 to 1.1 eV too narrow, and can close."], "caution": "Some of these results are doubtful; see the notes after them.", "structure": {"cell": {"a": 8.453, "b": 8.481, "c": 7.111, "beta": 126.01}, "sites": [["Ag", "4a", 0, 0.1519, 0], ["In", "4a", 0.0113, 0.3753, 0.504], ["Se", "4a", 0.1328, 0.1187, 0.746], ["S", "4a", 0.1329, 0.3884, 0.2602]], "relaxed_in": "r²SCAN+rVV10", "starting_structure": "a calculated one from the Open Quantum Materials Database"}, "values": {"net_doping_per_cm3": [1e+18, 1e+19, 1e+20, 1e+21], "seebeck_coefficient_microvolt_per_K": {"300 K": [-214, -74, -23, null], "600 K": [-307, -137, -47, null], "900 K": [-320, -186, -70, null]}, "seebeck_coefficient_with_scattering_by_density_of_states_microvolt_per_K": {"300 K": [-161, -35, -2, null], "600 K": [-244, -79, -6, null], "900 K": [-278, -118, -13, null]}, "seebeck_coefficient_by_axis_microvolt_per_K": {"best conducting": {"300 K": [-213, -73, -23, null], "600 K": [-306, -135, -46, null], "900 K": [-316, -184, -69, null]}, "second": {"300 K": [-214, -74, -23, null], "600 K": [-307, -137, -47, null], "900 K": [-320, -186, -70, null]}, "third": {"300 K": [-216, -75, -24, null], "600 K": [-309, -138, -47, null], "900 K": [-324, -188, -71, null]}}, "conductivity_over_relaxation_time_1e18_per_ohm_m_s": {"300 K": [0.23, 2.0, 12, null], "600 K": [0.21, 1.8, 12, null], "900 K": [0.23, 1.7, 11, null]}, "conductivity_over_relaxation_time_by_axis_1e18_per_ohm_m_s": {"best conducting": {"300 K": [0.26, 2.1, 12, null], "600 K": [0.22, 2.0, 12, null], "900 K": [0.25, 1.8, 12, null]}, "second": {"300 K": [0.24, 2.0, 12, null], "600 K": [0.21, 1.9, 12, null], "900 K": [0.24, 1.7, 12, null]}, "third": {"300 K": [0.21, 1.8, 11, null], "600 K": [0.19, 1.7, 11, null], "900 K": [0.21, 1.5, 11, null]}}, "undoped_seebeck_coefficient_microvolt_per_K": {"600 K": -408, "900 K": -280}, "undoped_seebeck_coefficient_with_scattering_by_density_of_states_microvolt_per_K": {"600 K": -534, "900 K": -343}, "undoped_seebeck_coefficient_by_axis_microvolt_per_K": {"best conducting": {"600 K": -374, "900 K": -270}, "second": {"600 K": -429, "900 K": -282}, "third": {"600 K": -426, "900 K": -289}}, "undoped_conductivity_over_relaxation_time_1e18_per_ohm_m_s": {"600 K": 0.0071, "900 K": 0.12}, "undoped_conductivity_over_relaxation_time_by_axis_1e18_per_ohm_m_s": {"best conducting": {"600 K": 0.0079, "900 K": 0.13}, "second": {"600 K": 0.0071, "900 K": 0.12}, "third": {"600 K": 0.0063, "900 K": 0.1}}, "undoped_carriers_of_each_sign_per_cm3": {"600 K": 3e+16, "900 K": 5.6e+17}, "fermi_level_above_the_conduction_band_bottom_eV": {"300 K": [0.01, 0.13, 0.47, null], "600 K": [-0.05, 0.11, 0.46, null], "900 K": [-0.12, 0.08, 0.44, null]}, "conductivity_mass_in_electron_masses": {"300 K": [0.12, 0.14, 0.24, null], "600 K": [0.14, 0.15, 0.24, null], "900 K": [0.15, 0.17, 0.25, null]}, "seebeck_mass_in_electron_masses": {"300 K": [0.11, 0.12, 0.17, null], "600 K": [0.12, 0.12, 0.17, null], "900 K": [0.13, 0.13, 0.17, null]}, "highest_power_factor_over_relaxation_time_1e10_W_per_m_K2_s": {"300 K": 1.2, "600 K": 3.4, "900 K": 6.3}, "doping_at_that_power_factor_per_cm3": {"300 K": 3e+18, "600 K": 1e+19, "900 K": 2e+19}, "seebeck_coefficient_at_that_power_factor_microvolt_per_K": {"300 K": -138, "600 K": -134, "900 K": -131}, "gap_of_these_bands_eV": 0.64}, "ground_state": {"method": "r²SCAN+rVV10", "program": "dft", "energy_above_hull_meV_per_atom": 5, "magnetic_order": "none"}, "notes_on_the_results": {"notes": ["The undoped crystal's own electrons and holes change the coefficient by 10 μV/K or more up to 10¹⁸ per cm³ at 900 K, and the second set's often at heavier doping and lower temperature too. Those values hang on the gap, and on giving electrons and holes the same relaxation time. r²SCAN usually makes a gap too narrow. HSE06 gives these bands a gap of 1.22 eV.", "The bands have a gap of 0.64 eV, against a gap of 0.65 eV without spin–orbit coupling.", "Within 0.3 eV of their bottom, the conduction bands have minima at Γ (one valley).", "The undoped values hang on the gap, and the coefficient above all on the assumption that electrons and holes have the same relaxation time. At 600 K they hold only for a perfect crystal, since a real one's defects can outnumber so few carriers. At 300 K the gap is too wide for the sums to give them.", "A null Seebeck coefficient at one doping is where the Fermi level would lie over 0.5 eV beyond the gap, which wasn't calculated."]}, "run_times": {"this_property": ["r²SCAN single point, 2 runs (8 atoms): 11 s (48 k-points) and 23 s (200 k-points) on 4 vCPUs (AMD EPYC).", "r²SCAN single point with band energies (8 atoms, 120 k-points, bands at 172 k-points): 20 s on 16 vCPUs (AMD EPYC).", "r²SCAN single point with band energies (8 atoms, 120 k-points, bands at 5 k-points): 19 s on 4 vCPUs (AMD EPYC).", "r²SCAN+SOC single point with band energies, 4 runs (8 atoms, 100 k-points): from 23 s (bands at 42 k-points) to 49 s (bands at 133 k-points) on 16 vCPUs (AMD EPYC), summing to 2.4 min.", "BoltzTraP2, band interpolation and Boltzmann transport (8 atoms, 10 bands, 356 irreducible k-points): 17 s on 4 vCPUs (AMD EPYC).", "BoltzTraP2, band interpolation and search for valleys (8 atoms, 10 bands, 356 irreducible k-points): 16 s on 4 vCPUs (AMD EPYC).", "Together these used 49 vCPU-minutes."]}}